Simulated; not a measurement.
{"material": "Cd on N-terminated diamond(001)", "family": "contacts to diamond", "design": {"semiconductor": "diamond", "face": "(001)", "contact": "Cd", "termination": "N"}, "name": "Cd on N-terminated diamond(001)", "semiconductor": "diamond", "semiconductor_face": "(001)", "contact": "Cd", "contact_structure": "hcp", "contact_space_group": "P6_3/mmc", "spin": "none, so any magnetic order is left out", "terminating_element": "N", "segregated_element": null, "method": "Periodic cells of alternating semiconductor and contact, each with two interfaces and its own orientation of the contact, which takes the strain. The learned potential PET-MAD chose each cell's endings and arrangement. Our DFT code then relaxed all but the semiconductor's middle in r²SCAN (PAW, 480 eV). A barrier joins r²SCAN's Fermi level to the bulk's HSE06 band edges through the electrostatic potential in that middle, with spin–orbit coupling in the valence edge. It and the interface energy are means of the cell's two interfaces. The interface energy is against the bulk semiconductor and the strained contact, whose strain energy is the learned potential's, at the chemical potentials given, which are in the middle of any range that is left free, and against the pure element for any added atoms. That with no reservoir has each cell at the potentials that favour it least, of those that the two crystals allow. A relaxation has settled once its forces are under 0.12 eV/Å and the next step promises under 0.03 eV, or once they are under 0.35 eV/Å and two steps have gained under 0.03 eV.", "check_against_measurements": {"summary": "This method failed its comparison with measurements on such contacts. Against published hole barriers of 38 contacts on bare or terminated diamond, it was 0.62 eV off (root mean square), and 0.31 eV too high on average. The difference between two contacts or terminations was 0.66 eV off, which ties with the 0.67 eV of predicting none. Compounds and interface energies are unchecked. That comparison came before terminated faces were made to keep their order, and a rerun of most of those cases was no better. The calculated gap is 5.30 eV, against a measured 5.47 (as quoted by Baumann and Nemanich, Journal of Applied Physics 83, 2072, 1998). So these values are this method's, and aren't known to be a real contact's.", "properties": {}}, "notes": ["every interface is clean and at 0 K; the search lets the outer 3 to 4 Å of each crystal mix, which for a reactive metal can take up most or all of the contact, as that may be only 11 Å thick", "the search is short and can miss the lowest arrangement, and the barriers have no image lowering or band bending", "the k-mesh is shifted to leave out the zone's centre, so states at a band's very edge aren't sampled; a negative barrier means that the Fermi level lies in the band, and its size is rough", "VASP supplied the band edges' small steps from the k-mesh to the true extrema, and the spin–orbit shift", "each face has one terminating atom for each of its outer atoms, and the search favoured arrangements that keep that layer on it under the contact"], "electron_barrier_eV": 3.27, "hole_barrier_eV": 2.03, "hse06_band_gap_eV": 5.3, "interface_energy_J_per_m2": 3.72, "interface_energy_with_no_reservoir_J_per_m2": 3.72, "values_are": "means over the cells", "cells_without_a_result": 0, "barrier_standard_error_eV": 0.21, "barrier_standard_error_is": "from these cells' scatter", "chemical_potentials_against_the_elements_eV": {"C": 0.0, "Cd": 0.0}, "cells": [{"contact_face": "(0001)", "contact_strains_percent": [1.9, -2.0], "area_angstrom2": 38.0, "formula": "C132Cd30N12", "electron_barrier_eV": 2.85, "hole_barrier_eV": 2.45, "interface_energy_J_per_m2": 3.65, "k_mesh": [6, 4, 1], "largest_force_eV_per_angstrom": 0.3, "relaxation_settled": true, "thickest_mixed_layer_angstrom": 0.0, "contact_atoms": 30, "contact_atoms_over_3.6_angstrom_from_the_semiconductors": 24, "structure_from_the_learned_potential": {"lattice_angstrom": [[-5.035, 0.0, 0.0], [-2.518, -7.553, 0.0], [-1.563, 2.105, 40.115]], "species": ["Cd", "Cd", "Cd", "Cd", "Cd", "Cd", "Cd", "Cd", "Cd", "Cd", "N", "N", "N", "N", "N", "N", "C", "C", "C", "C", "C", "C", "C", "C", "C", "C", "C", "C", "C", "C", "C", "C", "C", "C", "C", "C", "C", "C", "C", "C", "C", "C", "C", "C", "C", "C", "C", "C", "C", "C", "C", "C", "C", "C", "C", "C", "C", "C", "C", "C", "C", "C", "C", "C", "C", "C", "C", "C", "C", "C", "C", "C", "C", "C", "C", "C", "C", "C", "C", "C", "C", "C", "C", "C", "C", "C", "C", "C", "C", "C", "C", "C", "C", "C", "C", "C", "C", "C", "C", "C", "C", "C", "C", "C", "C", "C", "C", "C", "C", "C", "C", "C", "C", "C", "C", "C", "C", "C", "C", "C", "C", "C", "C", "C", "C", "C", "C", "C", "C", "C", "C", "C", "C", "C", "C", "C", "C", "C", "C", "C", "C", "C", "C", "C", "C", "C", "C", "C", "N", "N", "N", "N", "N", "N", "Cd", "Cd", "Cd", "Cd", "Cd", "Cd", "Cd", "Cd", "Cd", "Cd", "Cd", "Cd", "Cd", "Cd", "Cd", "Cd", "Cd", "Cd", "Cd", "Cd"], "cartesian_positions_angstrom": [[-0.989, -1.91, -15.494], [-3.46, -6.322, -15.393], [-3.48, -0.377, -15.433], [-5.988, -4.83, -15.157], [-3.438, -3.32, -14.519], [-5.068, -0.77, -12.704], [-5.053, -6.718, -12.628], [-5.043, -3.762, -12.052], [-2.491, -2.147, -11.684], [-2.506, -5.385, -11.665], [-2.519, -3.77, -9.864], [-5.037, -3.771, -9.826], [-5.037, -6.754, -9.658], [-2.52, -6.75, -9.642], [-5.024, -0.788, -9.663], [-2.509, -0.79, -9.642], [-3.794, -3.768, -9.035], [-6.281, -3.768, -9.036], [-3.783, -6.425, -8.834], [-1.242, -1.118, -8.837], [-3.773, -1.117, -8.837], [-6.294, -6.427, -8.838], [-3.78, -2.485, -8.085], [-6.297, -5.055, -8.089], [-3.781, -5.054, -8.088], [-1.263, -2.487, -8.083], [-1.256, 0.003, -7.851], [-3.774, 0.006, -7.853], [-2.522, -2.504, -7.17], [-5.039, -5.044, -7.173], [-2.523, -5.043, -7.174], [-5.038, -2.505, -7.169], [-2.514, 0.001, -7.015], [0.002, 0.004, -7.017], [-2.52, -3.773, -6.276], [-5.037, -3.774, -6.274], [-2.518, -1.276, -6.201], [-2.516, -6.274, -6.203], [-5.031, -6.273, -6.205], [-5.036, -1.272, -6.203], [-1.262, -3.781, -5.366], [-3.778, -3.773, -5.367], [-6.29, -6.272, -5.326], [-3.775, -6.272, -5.325], [-3.777, -1.277, -5.325], [-1.259, -1.278, -5.324], [-6.295, -5.032, -4.445], [-3.777, -2.521, -4.452], [-1.258, -2.524, -4.452], [-3.776, 0.001, -4.448], [-1.259, 0.004, -4.449], [-3.777, -5.026, -4.451], [-5.036, -5.036, -3.561], [-5.036, -2.518, -3.561], [-2.518, -5.036, -3.561], [-2.518, -2.518, -3.561], [-2.518, 0.0, -3.561], [0.0, 0.0, -3.561], [-5.036, -3.777, -2.67], [-5.036, -1.259, -2.67], [-2.518, -3.777, -2.67], [-2.518, -1.259, -2.67], [-5.036, -6.294, -2.67], [-2.518, -6.294, -2.67], [-3.777, -6.294, -1.78], [-3.777, -3.777, -1.78], [-6.294, -6.294, -1.78], [-6.294, -3.777, -1.78], [-1.259, -1.259, -1.78], [-3.777, -1.259, -1.78], [-3.777, -5.036, -0.89], [-3.777, -2.518, -0.89], [-6.294, -5.036, -0.89], [-1.259, -2.518, -0.89], [-1.259, 0.0, -0.89], [-3.777, 0.0, -0.89], [-2.518, -7.553, 0.0], [-2.518, -5.036, 0.0], [-5.036, -7.553, 0.0], [-5.036, -5.036, 0.0], [-5.036, -2.518, 0.0], [-2.518, -2.518, 0.0], [-2.518, -6.294, 0.89], [-2.518, -3.777, 0.89], [-5.036, -6.294, 0.89], [-5.036, -3.777, 0.89], [-5.036, -1.259, 0.89], [-2.518, -1.259, 0.89], [-3.777, -1.259, 1.78], [-6.294, -6.294, 1.78], [-1.259, -1.259, 1.78], [-3.777, -6.294, 1.78], [-3.777, -3.777, 1.78], [-1.259, -3.777, 1.78], [-6.294, -7.553, 2.67], [-6.294, -5.036, 2.67], [-3.777, -7.553, 2.67], [-3.777, -5.036, 2.67], [-3.777, -2.518, 2.67], [-1.259, -2.518, 2.67], [-2.518, -2.518, 3.561], [-5.036, -7.553, 3.561], [-5.036, -2.518, 3.561], [-2.518, -7.553, 3.561], [-2.518, -5.036, 3.561], [-5.036, -5.036, 3.561], [-5.036, -1.25, 4.45], [-2.517, -3.776, 4.447], [-2.517, -1.25, 4.45], [-2.517, -6.304, 4.449], [-5.036, -3.776, 4.444], [-5.038, -6.304, 4.45], [-6.292, -3.775, 5.332], [-3.779, -3.776, 5.331], [-3.777, -1.248, 5.34], [-1.258, -1.246, 5.341], [-6.296, -6.303, 5.342], [-3.777, -6.304, 5.338], [-1.259, -2.496, 6.21], [-3.775, -2.498, 6.21], [-6.297, -5.053, 6.211], [-3.778, -5.055, 6.209], [-1.256, 0.003, 6.259], [-6.297, -7.552, 6.26], [-2.521, -5.057, 7.09], [-2.517, -2.5, 7.091], [-5.036, -5.05, 7.087], [-5.035, -2.492, 7.089], [-5.034, -7.551, 7.164], [-5.036, 0.008, 7.17], [-2.518, -3.779, 7.905], [-5.036, -3.772, 7.901], [-2.513, -1.268, 8.056], [-5.037, -6.28, 8.054], [-5.031, -1.264, 8.061], [-2.521, -6.278, 8.068], [-6.294, -3.774, 8.74], [-3.778, -3.78, 8.741], [-6.291, -6.267, 8.974], [-3.77, -1.285, 8.974], [-3.784, -6.269, 8.974], [-1.256, -1.281, 8.973], [-1.261, -2.65, 9.724], [-3.762, -2.655, 9.723], [-3.787, -4.901, 9.727], [-6.299, -4.897, 9.724], [-6.28, -7.552, 9.92], [-3.783, -7.552, 9.925], [-5.03, -2.983, 10.523], [-2.527, -4.571, 10.537], [-2.511, -2.984, 10.554], [-5.045, -4.57, 10.547], [-5.033, -7.552, 10.706], [-5.029, 0.002, 10.756], [-5.055, -1.615, 12.561], [-2.549, -5.942, 12.569], [-5.031, -7.558, 12.94], [-2.504, -2.969, 13.508], [-5.018, -4.57, 13.55], [-6.69, -7.255, 15.385], [-1.614, -1.207, 16.133], [-1.61, -4.309, 16.309], [-4.138, -2.701, 16.259], [-4.107, -5.835, 16.329], [-5.036, -1.25, 19.053], [-5.044, -7.318, 18.958], [-2.502, -5.802, 19.086], [-5.024, -4.279, 19.095], [-2.511, -2.758, 19.118], [-1.606, -1.272, 22.028], [-6.664, -7.316, 21.882], [-4.147, -5.794, 21.875], [-1.627, -4.27, 21.929], [-4.137, -2.756, 21.967]]}, "structure_relaxed_in_r2scan": {"lattice_angstrom": [[-5.035, 0.0, 0.0], [-2.518, -7.553, 0.0], [-1.563, 2.219, 40.22]], "species": ["Cd", "Cd", "Cd", "Cd", "Cd", "Cd", "Cd", "Cd", "Cd", "Cd", "N", "N", "N", "N", "N", "N", "C", "C", "C", "C", "C", "C", "C", "C", "C", "C", "C", "C", "C", "C", "C", "C", "C", "C", "C", "C", "C", "C", "C", "C", "C", "C", "C", "C", "C", "C", "C", "C", "C", "C", "C", "C", "C", "C", "C", "C", "C", "C", "C", "C", "C", "C", "C", "C", "C", "C", "C", "C", "C", "C", "C", "C", "C", "C", "C", "C", "C", "C", "C", "C", "C", "C", "C", "C", "C", "C", "C", "C", "C", "C", "C", "C", "C", "C", "C", "C", "C", "C", "C", "C", "C", "C", "C", "C", "C", "C", "C", "C", "C", "C", "C", "C", "C", "C", "C", "C", "C", "C", "C", "C", "C", "C", "C", "C", "C", "C", "C", "C", "C", "C", "C", "C", "C", "C", "C", "C", "C", "C", "C", "C", "C", "C", "C", "C", "C", "C", "C", "C", "N", "N", "N", "N", "N", "N", "Cd", "Cd", "Cd", "Cd", "Cd", "Cd", "Cd", "Cd", "Cd", "Cd", "Cd", "Cd", "Cd", "Cd", "Cd", "Cd", "Cd", "Cd", "Cd", "Cd"], "cartesian_positions_angstrom": [[-0.972, -1.987, -15.509], [-3.476, -6.428, -15.413], [-3.468, -0.455, -15.388], [-6.008, -4.922, -15.216], [-3.462, -3.414, -14.6], [-5.066, -0.706, -12.624], [-5.053, -6.635, -12.619], [-5.032, -3.67, -12.043], [-2.493, -2.103, -11.845], [-2.496, -5.28, -11.785], [-2.52, -3.773, -9.853], [-5.035, -3.775, -9.809], [-5.04, -6.738, -9.679], [-2.519, -6.741, -9.656], [-5.039, -0.805, -9.682], [-2.52, -0.804, -9.664], [-3.784, -3.776, -9.024], [-6.288, -3.776, -9.026], [-3.784, -6.42, -8.854], [-1.254, -1.135, -8.856], [-3.785, -1.128, -8.857], [-6.293, -6.416, -8.853], [-3.776, -2.488, -8.084], [-6.296, -5.058, -8.08], [-3.778, -5.058, -8.082], [-1.261, -2.497, -8.081], [-1.262, -0.001, -7.871], [-3.779, 0.002, -7.873], [-2.52, -2.501, -7.172], [-5.036, -5.046, -7.171], [-2.521, -5.05, -7.172], [-5.036, -2.506, -7.172], [-2.521, 0.0, -7.034], [-0.002, 0.001, -7.036], [-2.52, -3.776, -6.278], [-5.038, -3.776, -6.276], [-2.518, -1.275, -6.207], [-2.519, -6.277, -6.209], [-5.034, -6.278, -6.206], [-5.039, -1.275, -6.208], [-1.26, -3.776, -5.369], [-3.78, -3.777, -5.373], [-6.296, -6.28, -5.33], [-3.774, -6.278, -5.329], [-3.777, -1.275, -5.331], [-1.262, -1.273, -5.328], [-6.295, -5.03, -4.452], [-3.777, -2.526, -4.456], [-1.259, -2.522, -4.452], [-3.776, -0.002, -4.446], [-1.26, 0.002, -4.447], [-3.776, -5.028, -4.456], [-5.036, -5.036, -3.561], [-5.036, -2.518, -3.561], [-2.518, -5.036, -3.561], [-2.518, -2.518, -3.561], [-2.518, 0.0, -3.561], [0.0, 0.0, -3.561], [-5.036, -3.777, -2.67], [-5.036, -1.259, -2.67], [-2.518, -3.777, -2.67], [-2.518, -1.259, -2.67], [-5.036, -6.294, -2.67], [-2.518, -6.294, -2.67], [-3.777, -6.294, -1.78], [-3.777, -3.777, -1.78], [-6.294, -6.294, -1.78], [-6.294, -3.777, -1.78], [-1.259, -1.259, -1.78], [-3.777, -1.259, -1.78], [-3.777, -5.036, -0.89], [-3.777, -2.518, -0.89], [-6.294, -5.036, -0.89], [-1.259, -2.518, -0.89], [-1.259, 0.0, -0.89], [-3.777, 0.0, -0.89], [-2.518, -7.553, 0.0], [-2.518, -5.036, 0.0], [-5.036, -7.553, 0.0], [-5.036, -5.036, 0.0], [-5.036, -2.518, 0.0], [-2.518, -2.518, 0.0], [-2.518, -6.294, 0.89], [-2.518, -3.777, 0.89], [-5.036, -6.294, 0.89], [-5.036, -3.777, 0.89], [-5.036, -1.259, 0.89], [-2.518, -1.259, 0.89], [-3.777, -1.259, 1.78], [-6.294, -6.294, 1.78], [-1.259, -1.259, 1.78], [-3.777, -6.294, 1.78], [-3.777, -3.777, 1.78], [-1.259, -3.777, 1.78], [-6.294, -7.553, 2.67], [-6.294, -5.036, 2.67], [-3.777, -7.553, 2.67], [-3.777, -5.036, 2.67], [-3.777, -2.518, 2.67], [-1.259, -2.518, 2.67], [-2.518, -2.518, 3.561], [-5.036, -7.553, 3.561], [-5.036, -2.518, 3.561], [-2.518, -7.553, 3.561], [-2.518, -5.036, 3.561], [-5.036, -5.036, 3.561], [-5.036, -1.251, 4.449], [-2.517, -3.776, 4.444], [-2.518, -1.25, 4.451], [-2.517, -6.304, 4.449], [-5.035, -3.776, 4.446], [-5.036, -6.304, 4.449], [-6.294, -3.778, 5.333], [-3.776, -3.778, 5.334], [-3.778, -1.249, 5.343], [-1.258, -1.246, 5.343], [-6.294, -6.307, 5.342], [-3.777, -6.306, 5.34], [-1.259, -2.502, 6.215], [-3.776, -2.502, 6.216], [-6.293, -5.053, 6.214], [-3.777, -5.055, 6.214], [-1.258, 0.001, 6.264], [-6.294, -7.554, 6.264], [-2.517, -5.057, 7.093], [-2.517, -2.499, 7.097], [-5.035, -5.056, 7.095], [-5.035, -2.502, 7.095], [-5.034, -7.552, 7.166], [-5.035, -0.002, 7.165], [-2.517, -3.779, 7.916], [-5.037, -3.78, 7.916], [-2.517, -1.27, 8.06], [-5.035, -6.282, 8.061], [-5.034, -1.275, 8.059], [-2.516, -6.284, 8.06], [-6.294, -3.779, 8.755], [-3.777, -3.78, 8.754], [-6.295, -6.275, 8.973], [-3.777, -1.28, 8.972], [-3.774, -6.275, 8.97], [-1.256, -1.282, 8.971], [-1.26, -2.647, 9.738], [-3.774, -2.647, 9.738], [-3.778, -4.912, 9.74], [-6.29, -4.911, 9.737], [-6.286, -7.554, 9.919], [-3.782, -7.555, 9.919], [-5.037, -2.974, 10.543], [-2.516, -4.589, 10.541], [-2.518, -2.98, 10.554], [-5.037, -4.586, 10.555], [-5.034, -7.554, 10.701], [-5.035, -0.004, 10.745], [-5.059, -1.57, 12.692], [-2.558, -5.952, 12.681], [-5.047, -7.54, 12.923], [-2.513, -2.946, 13.454], [-5.025, -4.562, 13.515], [-6.66, -7.287, 15.432], [-1.58, -1.217, 16.15], [-1.604, -4.319, 16.274], [-4.129, -2.724, 16.235], [-4.1, -5.835, 16.326], [-5.002, -1.298, 19.178], [-5.025, -7.35, 18.921], [-2.489, -5.843, 19.083], [-5.0, -4.332, 19.172], [-2.484, -2.805, 19.032], [-1.631, -1.277, 22.069], [-6.676, -7.304, 21.941], [-4.145, -5.785, 22.016], [-1.638, -4.268, 21.901], [-4.148, -2.768, 22.097]]}}, {"contact_face": "(0001)", "contact_strains_percent": [-2.0, -3.0], "area_angstrom2": 50.7, "formula": "C160Cd35N16", "electron_barrier_eV": 3.53, "hole_barrier_eV": 1.77, "interface_energy_J_per_m2": 3.66, "k_mesh": [6, 4, 1], "largest_force_eV_per_angstrom": 0.314, "relaxation_settled": true, "thickest_mixed_layer_angstrom": 0.0, "contact_atoms": 35, "contact_atoms_over_3.6_angstrom_from_the_semiconductors": 25, "structure_from_the_learned_potential": {"lattice_angstrom": [[-5.035, 0.0, 0.0], [-2.518, -10.071, 0.0], [-1.377, 4.398, 35.859]], "species": ["Cd", "Cd", "Cd", "Cd", "Cd", "Cd", "Cd", "Cd", "Cd", "Cd", "Cd", "Cd", "Cd", "Cd", "N", "N", "N", "N", "N", "N", "N", "N", "C", "C", "C", "C", "C", "C", "C", "C", "C", "C", "C", "C", "C", "C", "C", "C", "C", "C", "C", "C", "C", "C", "C", "C", "C", "C", "C", "C", "C", "C", "C", "C", "C", "C", "C", "C", "C", "C", "C", "C", "C", "C", "C", "C", "C", "C", "C", "C", "C", "C", "C", "C", "C", "C", "C", "C", "C", "C", "C", "C", "C", "C", "C", "C", "C", "C", "C", "C", "C", "C", "C", "C", "C", "C", "C", "C", "C", "C", "C", "C", "C", "C", "C", "C", "C", "C", "C", "C", "C", "C", "C", "C", "C", "C", "C", "C", "C", "C", "C", "C", "C", "C", "C", "C", "C", "C", "C", "C", "C", "C", "C", "C", "C", "C", "C", "C", "C", "C", "C", "C", "C", "C", "C", "C", "C", "C", "C", "C", "C", "C", "C", "C", "C", "C", "C", "C", "C", "C", "C", "C", "C", "C", "C", "C", "C", "C", "C", "C", "C", "C", "C", "C", "C", "C", "C", "C", "C", "C", "C", "C", "N", "N", "N", "N", "N", "N", "N", "N", "Cd", "Cd", "Cd", "Cd", "Cd", "Cd", "Cd", "Cd", "Cd", "Cd", "Cd", "Cd", "Cd", "Cd", "Cd", "Cd", "Cd", "Cd", "Cd", "Cd", "Cd"], "cartesian_positions_angstrom": [[-4.846, -1.114, -13.734], [-4.788, -9.625, -13.811], [-4.864, -6.566, -13.994], [-2.277, -8.113, -13.832], [-2.37, -5.158, -13.659], [-2.297, -2.337, -12.826], [-4.9, -3.928, -12.579], [-6.353, -9.581, -11.133], [-3.847, -8.034, -11.154], [-3.764, -5.326, -10.232], [-3.766, -2.255, -10.213], [-6.319, -6.83, -9.925], [-1.24, -0.722, -9.898], [-1.255, -3.794, -9.83], [-1.268, -2.353, -8.047], [-6.29, -5.197, -8.042], [-3.773, -5.164, -8.009], [-3.782, -2.376, -8.009], [-6.3, -9.609, -7.862], [-3.774, -8.0, -7.863], [-6.293, -8.007, -7.84], [-3.781, -9.6, -7.845], [-2.534, -2.461, -7.224], [-2.524, -5.094, -7.223], [-5.024, -5.089, -7.224], [-5.034, -2.463, -7.232], [-5.048, -9.928, -7.037], [-2.526, -7.684, -7.032], [-2.514, -9.93, -7.036], [-5.026, -7.681, -7.037], [-2.511, -3.777, -6.303], [-5.04, -3.774, -6.304], [-2.527, -1.214, -6.275], [-5.034, -6.329, -6.267], [-5.037, -1.219, -6.278], [-2.52, -6.333, -6.262], [-5.037, -8.805, -6.064], [-2.52, -8.809, -6.06], [-3.778, -3.774, -5.401], [-1.258, -3.774, -5.394], [-1.263, -1.238, -5.366], [-3.783, -1.237, -5.366], [-6.292, -6.31, -5.362], [-3.78, -6.312, -5.358], [-6.295, -8.807, -5.24], [-3.779, -8.81, -5.238], [-3.777, -2.516, -4.476], [-1.258, -5.033, -4.472], [-1.257, -2.516, -4.472], [-3.776, -5.031, -4.474], [-1.26, -0.002, -4.422], [-6.296, -7.541, -4.422], [-3.776, -7.547, -4.424], [-3.777, -0.005, -4.423], [-5.036, -10.071, -3.561], [-5.036, -7.553, -3.561], [-5.036, -5.036, -3.561], [-2.518, -10.071, -3.561], [-2.518, -7.553, -3.561], [-2.518, -5.036, -3.561], [-2.518, -2.518, -3.561], [-5.036, -2.518, -3.561], [-5.036, -8.812, -2.67], [-5.036, -6.294, -2.67], [-5.036, -3.777, -2.67], [-2.518, -8.812, -2.67], [-2.518, -6.294, -2.67], [-2.518, -3.777, -2.67], [-2.518, -1.259, -2.67], [-5.036, -1.259, -2.67], [-1.259, -1.259, -1.78], [-3.777, -8.812, -1.78], [-3.777, -6.294, -1.78], [-3.777, -1.259, -1.78], [-6.294, -8.812, -1.78], [-6.294, -6.294, -1.78], [-1.259, -3.777, -1.78], [-3.777, -3.777, -1.78], [-3.777, -10.071, -0.89], [-3.777, -7.553, -0.89], [-3.777, -5.036, -0.89], [-3.777, 0.0, -0.89], [-6.294, -7.553, -0.89], [-6.294, -5.036, -0.89], [-1.259, -2.518, -0.89], [-3.777, -2.518, -0.89], [-5.036, -2.518, 0.0], [-2.518, -10.071, 0.0], [-2.518, -7.553, 0.0], [-2.518, -2.518, 0.0], [-5.036, -10.071, 0.0], [-5.036, -7.553, 0.0], [-5.036, -5.036, 0.0], [-2.518, -5.036, 0.0], [-5.036, -1.259, 0.89], [-2.518, -8.812, 0.89], [-2.518, -6.294, 0.89], [-2.518, -1.259, 0.89], [-5.036, -8.812, 0.89], [-5.036, -6.294, 0.89], [-5.036, -3.777, 0.89], [-2.518, -3.777, 0.89], [-3.777, -3.777, 1.78], [-3.777, -1.259, 1.78], [-6.294, -8.812, 1.78], [-1.259, -3.777, 1.78], [-1.259, -1.259, 1.78], [-3.777, -8.812, 1.78], [-3.777, -6.294, 1.78], [-6.294, -6.294, 1.78], [-3.777, -2.518, 2.67], [-6.294, -10.071, 2.67], [-6.294, -7.553, 2.67], [-1.259, -2.518, 2.67], [-3.777, -10.071, 2.67], [-3.777, -7.553, 2.67], [-3.777, -5.036, 2.67], [-1.259, -5.036, 2.67], [-2.518, -5.036, 3.561], [-2.518, -2.518, 3.561], [-5.036, -10.071, 3.561], [-5.036, -5.036, 3.561], [-5.036, -2.518, 3.561], [-2.518, -10.071, 3.561], [-2.518, -7.553, 3.561], [-5.036, -7.553, 3.561], [-2.514, -6.295, 4.435], [-5.034, -6.296, 4.442], [-2.516, -3.764, 4.446], [-5.031, -3.765, 4.448], [-2.515, -8.826, 4.446], [-5.034, -8.824, 4.446], [-2.515, -1.257, 4.464], [-5.034, -1.258, 4.465], [-6.295, -6.293, 5.324], [-3.772, -6.294, 5.323], [-3.773, -3.764, 5.337], [-1.258, -3.763, 5.335], [-6.292, -8.829, 5.336], [-3.775, -8.827, 5.333], [-3.774, -1.26, 5.366], [-1.257, -1.257, 5.367], [-6.29, -7.573, 6.192], [-3.776, -5.017, 6.192], [-3.775, -7.574, 6.192], [-1.255, -5.016, 6.193], [-3.773, -0.005, 6.264], [-3.773, -2.516, 6.262], [-1.258, 0.0, 6.266], [-1.254, -2.514, 6.264], [-5.032, -7.573, 7.066], [-2.517, -5.017, 7.061], [-5.033, -5.016, 7.064], [-2.515, -7.574, 7.061], [-5.035, -10.071, 7.171], [-2.515, -2.51, 7.163], [-5.03, -2.522, 7.165], [-5.032, -0.004, 7.164], [-2.514, -6.296, 7.874], [-5.03, -6.294, 7.876], [-5.032, -8.789, 8.034], [-2.518, -3.794, 8.027], [-5.033, -3.8, 8.032], [-2.515, -8.794, 8.028], [-2.512, -1.26, 8.092], [-5.029, -1.261, 8.081], [-6.29, -6.297, 8.709], [-3.772, -6.296, 8.71], [-6.291, -8.766, 8.931], [-3.775, -3.823, 8.936], [-3.774, -8.768, 8.93], [-1.258, -3.822, 8.935], [-3.778, -1.258, 8.988], [-1.246, -1.258, 8.985], [-3.783, -7.414, 9.686], [-6.299, -5.178, 9.688], [-6.28, -7.416, 9.688], [-3.772, -5.179, 9.69], [-3.763, -2.58, 9.901], [-6.277, -10.004, 9.898], [-3.786, -10.007, 9.898], [-1.268, -2.577, 9.899], [-2.515, -7.086, 10.493], [-5.038, -5.511, 10.5], [-2.517, -5.499, 10.513], [-5.033, -7.097, 10.517], [-2.516, -2.644, 10.683], [-5.032, -9.931, 10.685], [-2.514, -9.897, 10.708], [-5.033, -2.685, 10.712], [-5.03, -1.247, 12.477], [-5.018, -4.313, 12.546], [-2.53, -8.278, 12.57], [-2.489, -2.779, 12.902], [-5.012, -9.786, 12.914], [-2.552, -5.534, 13.748], [-5.09, -7.057, 13.797], [-6.235, -8.567, 16.623], [-3.64, -7.012, 16.54], [-6.162, -5.537, 16.507], [-3.747, -1.17, 15.196], [-3.732, -9.908, 16.157], [-3.707, -3.993, 16.333], [-1.175, -2.697, 15.725], [-2.579, -8.453, 19.883], [-5.147, -6.959, 19.296], [-2.639, -5.508, 19.277], [-5.1, -1.127, 18.845], [-5.09, -9.823, 19.397], [-5.144, -4.01, 19.265], [-2.601, -2.581, 18.843]]}, "structure_relaxed_in_r2scan": {"lattice_angstrom": [[-5.035, 0.0, 0.0], [-2.518, -10.071, 0.0], [-1.392, 4.335, 36.072]], "species": ["Cd", "Cd", "Cd", "Cd", "Cd", "Cd", "Cd", "Cd", "Cd", "Cd", "Cd", "Cd", "Cd", "Cd", "N", "N", "N", "N", "N", "N", "N", "N", "C", "C", "C", "C", "C", "C", "C", "C", "C", "C", "C", "C", "C", "C", "C", "C", "C", "C", "C", "C", "C", "C", "C", "C", "C", "C", "C", "C", "C", "C", "C", "C", "C", "C", "C", "C", "C", "C", "C", "C", "C", "C", "C", "C", "C", "C", "C", "C", "C", "C", "C", "C", "C", "C", "C", "C", "C", "C", "C", "C", "C", "C", "C", "C", "C", "C", "C", "C", "C", "C", "C", "C", "C", "C", "C", "C", "C", "C", "C", "C", "C", "C", "C", "C", "C", "C", "C", "C", "C", "C", "C", "C", "C", "C", "C", "C", "C", "C", "C", "C", "C", "C", "C", "C", "C", "C", "C", "C", "C", "C", "C", "C", "C", "C", "C", "C", "C", "C", "C", "C", "C", "C", "C", "C", "C", "C", "C", "C", "C", "C", "C", "C", "C", "C", "C", "C", "C", "C", "C", "C", "C", "C", "C", "C", "C", "C", "C", "C", "C", "C", "C", "C", "C", "C", "C", "C", "C", "C", "C", "C", "N", "N", "N", "N", "N", "N", "N", "N", "Cd", "Cd", "Cd", "Cd", "Cd", "Cd", "Cd", "Cd", "Cd", "Cd", "Cd", "Cd", "Cd", "Cd", "Cd", "Cd", "Cd", "Cd", "Cd", "Cd", "Cd"], "cartesian_positions_angstrom": [[-4.828, -1.249, -13.642], [-4.782, -9.778, -13.895], [-4.825, -6.714, -13.916], [-2.276, -8.246, -13.929], [-2.309, -5.165, -13.961], [-2.27, -2.489, -12.663], [-4.872, -4.101, -12.541], [-6.307, -9.623, -11.163], [-3.8, -8.034, -11.228], [-3.766, -5.386, -10.182], [-3.77, -2.288, -10.181], [-6.319, -6.898, -10.002], [-1.23, -0.684, -9.956], [-1.254, -3.817, -9.82], [-1.26, -2.354, -8.036], [-6.29, -5.206, -8.023], [-3.776, -5.164, -7.995], [-3.78, -2.383, -7.996], [-6.293, -9.652, -7.888], [-3.775, -7.98, -7.878], [-6.296, -7.998, -7.868], [-3.779, -9.629, -7.869], [-2.525, -2.463, -7.217], [-2.522, -5.091, -7.212], [-5.027, -5.093, -7.207], [-5.033, -2.46, -7.214], [-5.047, -9.948, -7.062], [-2.526, -7.673, -7.058], [-2.507, -9.945, -7.064], [-5.027, -7.677, -7.062], [-2.511, -3.776, -6.305], [-5.041, -3.775, -6.304], [-2.518, -1.219, -6.27], [-5.034, -6.338, -6.264], [-5.038, -1.214, -6.269], [-2.518, -6.332, -6.264], [-5.036, -8.814, -6.091], [-2.518, -8.812, -6.091], [-3.776, -3.775, -5.403], [-1.259, -3.776, -5.396], [-1.26, -1.239, -5.364], [-3.778, -1.239, -5.365], [-6.294, -6.315, -5.36], [-3.776, -6.315, -5.359], [-6.294, -8.813, -5.254], [-3.777, -8.81, -5.252], [-3.776, -2.517, -4.477], [-1.259, -5.035, -4.475], [-1.259, -2.517, -4.475], [-3.776, -5.034, -4.476], [-1.259, -0.007, -4.428], [-6.294, -7.547, -4.426], [-3.777, -7.545, -4.424], [-3.777, -0.009, -4.426], [-5.036, -10.071, -3.561], [-5.036, -7.553, -3.561], [-5.036, -5.036, -3.561], [-2.518, -10.071, -3.561], [-2.518, -7.553, -3.561], [-2.518, -5.036, -3.561], [-2.518, -2.518, -3.561], [-5.036, -2.518, -3.561], [-5.036, -8.812, -2.67], [-5.036, -6.294, -2.67], [-5.036, -3.777, -2.67], [-2.518, -8.812, -2.67], [-2.518, -6.294, -2.67], [-2.518, -3.777, -2.67], [-2.518, -1.259, -2.67], [-5.036, -1.259, -2.67], [-1.259, -1.259, -1.78], [-3.777, -8.812, -1.78], [-3.777, -6.294, -1.78], [-3.777, -1.259, -1.78], [-6.294, -8.812, -1.78], [-6.294, -6.294, -1.78], [-1.259, -3.777, -1.78], [-3.777, -3.777, -1.78], [-3.777, -10.071, -0.89], [-3.777, -7.553, -0.89], [-3.777, -5.036, -0.89], [-3.777, 0.0, -0.89], [-6.294, -7.553, -0.89], [-6.294, -5.036, -0.89], [-1.259, -2.518, -0.89], [-3.777, -2.518, -0.89], [-5.036, -2.518, 0.0], [-2.518, -10.071, 0.0], [-2.518, -7.553, 0.0], [-2.518, -2.518, 0.0], [-5.036, -10.071, 0.0], [-5.036, -7.553, 0.0], [-5.036, -5.036, 0.0], [-2.518, -5.036, 0.0], [-5.036, -1.259, 0.89], [-2.518, -8.812, 0.89], [-2.518, -6.294, 0.89], [-2.518, -1.259, 0.89], [-5.036, -8.812, 0.89], [-5.036, -6.294, 0.89], [-5.036, -3.777, 0.89], [-2.518, -3.777, 0.89], [-3.777, -3.777, 1.78], [-3.777, -1.259, 1.78], [-6.294, -8.812, 1.78], [-1.259, -3.777, 1.78], [-1.259, -1.259, 1.78], [-3.777, -8.812, 1.78], [-3.777, -6.294, 1.78], [-6.294, -6.294, 1.78], [-3.777, -2.518, 2.67], [-6.294, -10.071, 2.67], [-6.294, -7.553, 2.67], [-1.259, -2.518, 2.67], [-3.777, -10.071, 2.67], [-3.777, -7.553, 2.67], [-3.777, -5.036, 2.67], [-1.259, -5.036, 2.67], [-2.518, -5.036, 3.561], [-2.518, -2.518, 3.561], [-5.036, -10.071, 3.561], [-5.036, -5.036, 3.561], [-5.036, -2.518, 3.561], [-2.518, -10.071, 3.561], [-2.518, -7.553, 3.561], [-5.036, -7.553, 3.561], [-2.517, -6.294, 4.442], [-5.035, -6.294, 4.441], [-2.515, -3.767, 4.448], [-5.034, -3.766, 4.449], [-2.516, -8.822, 4.449], [-5.034, -8.822, 4.449], [-2.517, -1.259, 4.465], [-5.035, -1.259, 4.465], [-6.293, -6.294, 5.324], [-3.777, -6.294, 5.322], [-3.775, -3.764, 5.336], [-1.258, -3.762, 5.337], [-6.292, -8.825, 5.337], [-3.774, -8.826, 5.337], [-3.776, -1.259, 5.365], [-1.258, -1.259, 5.366], [-6.294, -7.569, 6.201], [-3.776, -5.02, 6.2], [-3.776, -7.569, 6.2], [-1.261, -5.019, 6.2], [-3.775, -0.002, 6.263], [-3.775, -2.516, 6.262], [-1.258, -0.002, 6.264], [-1.257, -2.515, 6.264], [-5.034, -7.566, 7.076], [-2.518, -5.023, 7.077], [-5.036, -5.024, 7.074], [-2.517, -7.566, 7.075], [-5.035, -10.074, 7.167], [-2.517, -2.52, 7.167], [-5.033, -2.516, 7.166], [-5.034, 0.001, 7.166], [-2.517, -6.296, 7.899], [-5.034, -6.294, 7.898], [-5.033, -8.79, 8.032], [-2.517, -3.801, 8.035], [-5.036, -3.8, 8.031], [-2.516, -8.787, 8.034], [-2.515, -1.261, 8.092], [-5.034, -1.257, 8.088], [-6.293, -6.295, 8.739], [-3.776, -6.293, 8.74], [-6.292, -8.774, 8.937], [-3.778, -3.814, 8.936], [-3.775, -8.771, 8.939], [-1.257, -3.817, 8.938], [-3.779, -1.26, 8.992], [-1.252, -1.259, 8.994], [-3.782, -7.427, 9.712], [-6.302, -5.161, 9.712], [-6.286, -7.43, 9.711], [-3.768, -5.157, 9.71], [-3.772, -2.575, 9.897], [-6.282, -10.013, 9.898], [-3.783, -10.011, 9.899], [-1.262, -2.576, 9.897], [-2.516, -7.1, 10.523], [-5.035, -5.482, 10.522], [-2.518, -5.472, 10.527], [-5.035, -7.107, 10.522], [-2.518, -2.66, 10.674], [-5.033, -9.936, 10.687], [-2.514, -9.896, 10.711], [-5.034, -2.688, 10.719], [-5.034, -1.228, 12.508], [-5.003, -4.339, 12.61], [-2.542, -8.209, 12.651], [-2.496, -2.735, 12.856], [-5.027, -9.724, 12.888], [-2.531, -5.465, 13.833], [-5.069, -7.056, 13.895], [-6.113, -8.557, 16.608], [-3.545, -7.045, 16.573], [-6.064, -5.529, 16.552], [-3.63, -1.111, 15.212], [-3.594, -10.083, 16.603], [-3.582, -3.872, 16.528], [-1.064, -2.722, 15.421], [-2.563, -8.44, 20.122], [-5.09, -6.965, 19.522], [-2.597, -5.553, 19.277], [-5.169, -1.154, 19.348], [-5.144, -9.782, 19.227], [-5.152, -4.059, 19.228], [-2.646, -2.6, 19.307]]}}, {"contact_face": "(0001)", "contact_strains_percent": [2.8, -5.5], "area_angstrom2": 44.4, "formula": "C126Cd36N14", "electron_barrier_eV": 3.43, "hole_barrier_eV": 1.87, "interface_energy_J_per_m2": 3.87, "k_mesh": [6, 4, 1], "largest_force_eV_per_angstrom": 0.281, "relaxation_settled": true, "thickest_mixed_layer_angstrom": 0.0, "contact_atoms": 36, "contact_atoms_over_3.6_angstrom_from_the_semiconductors": 27, "structure_from_the_learned_potential": {"lattice_angstrom": [[2.518, 5.035, 0.0], [-7.553, 2.518, 0.0], [-4.593, -0.899, 36.759]], "species": ["Cd", "Cd", "Cd", "Cd", "Cd", "Cd", "Cd", "Cd", "Cd", "Cd", "Cd", "Cd", "N", "N", "N", "N", "N", "N", "N", "C", "C", "C", "C", "C", "C", "C", "C", "C", "C", "C", "C", "C", "C", "C", "C", "C", "C", "C", "C", "C", "C", "C", "C", "C", "C", "C", "C", "C", "C", "C", "C", "C", "C", "C", "C", "C", "C", "C", "C", "C", "C", "C", "C", "C", "C", "C", "C", "C", "C", "C", "C", "C", "C", "C", "C", "C", "C", "C", "C", "C", "C", "C", "C", "C", "C", "C", "C", "C", "C", "C", "C", "C", "C", "C", "C", "C", "C", "C", "C", "C", "C", "C", "C", "C", "C", "C", "C", "C", "C", "C", "C", "C", "C", "C", "C", "C", "C", "C", "C", "C", "C", "C", "C", "C", "C", "C", "C", "C", "C", "C", "C", "C", "C", "C", "C", "C", "C", "C", "C", "C", "C", "C", "C", "C", "C", "N", "N", "N", "N", "N", "N", "N", "Cd", "Cd", "Cd", "Cd", "Cd", "Cd", "Cd", "Cd", "Cd", "Cd", "Cd", "Cd", "Cd", "Cd", "Cd", "Cd", "Cd", "Cd", "Cd", "Cd", "Cd", "Cd", "Cd", "Cd"], "cartesian_positions_angstrom": [[-3.558, 4.734, -14.703], [1.0, 2.248, -14.456], [2.281, 4.786, -14.599], [-4.834, 2.208, -14.364], [-0.676, 4.744, -14.146], [-1.89, 2.178, -13.602], [-4.258, 3.767, -11.791], [1.622, 3.837, -11.711], [-1.315, 3.798, -11.152], [-3.006, 6.254, -10.927], [0.44, 1.277, -10.865], [-2.547, 1.254, -10.684], [-1.263, 3.778, -8.92], [-1.429, 6.302, -8.901], [-1.092, 1.268, -8.908], [-4.252, 3.779, -8.802], [1.73, 3.786, -8.794], [-4.188, 6.299, -8.76], [-5.881, 3.774, -8.769], [-1.29, 5.021, -8.115], [-1.23, 2.539, -8.111], [-3.884, 2.467, -8.038], [1.363, 5.102, -8.042], [-3.904, 5.015, -7.954], [-6.167, 5.055, -7.962], [-6.29, 2.522, -7.932], [-2.54, 2.519, -7.188], [0.02, 5.037, -7.193], [-2.547, 5.008, -7.166], [0.033, 2.546, -7.17], [-5.052, 2.438, -7.057], [0.019, 0.073, -7.068], [-5.039, 5.038, -6.989], [-2.52, 1.257, -6.287], [-2.53, 3.761, -6.27], [0.009, 3.794, -6.278], [-2.527, 6.251, -6.211], [0.008, 1.297, -6.221], [-5.033, 6.32, -6.173], [-5.041, 3.753, -6.176], [-1.256, 3.78, -5.372], [-1.252, 6.274, -5.353], [-1.268, 1.285, -5.359], [-3.772, 3.754, -5.334], [1.246, 3.797, -5.335], [-3.776, 6.284, -5.313], [-6.298, 3.78, -5.315], [-1.263, 2.528, -4.463], [-1.255, 5.03, -4.462], [-3.771, 2.507, -4.451], [1.253, 5.05, -4.458], [-3.775, 5.024, -4.44], [1.258, 2.525, -4.444], [-6.293, 2.514, -4.436], [0.0, 0.0, -3.561], [0.0, 2.518, -3.561], [-5.036, 2.518, -3.561], [-5.036, 5.036, -3.561], [0.0, 5.036, -3.561], [-2.518, 2.518, -3.561], [-2.518, 5.036, -3.561], [0.0, 1.259, -2.67], [0.0, 3.777, -2.67], [-5.036, 3.777, -2.67], [-5.036, 6.294, -2.67], [-2.518, 1.259, -2.67], [-2.518, 3.777, -2.67], [-2.518, 6.294, -2.67], [-3.777, 6.294, -1.78], [-6.294, 3.777, -1.78], [-3.777, 1.259, -1.78], [-3.777, 3.777, -1.78], [1.259, 3.777, -1.78], [-1.259, 1.259, -1.78], [-1.259, 3.777, -1.78], [-6.294, 2.518, -0.89], [1.259, 2.518, -0.89], [-3.777, 2.518, -0.89], [-3.777, 5.036, -0.89], [1.259, 5.036, -0.89], [-1.259, 2.518, -0.89], [-1.259, 5.036, -0.89], [-2.518, 5.036, 0.0], [-5.036, 2.518, 0.0], [0.0, 5.036, 0.0], [-2.518, 2.518, 0.0], [-5.036, 5.036, 0.0], [0.0, 0.0, 0.0], [0.0, 2.518, 0.0], [-2.518, 6.294, 0.89], [-5.036, 3.777, 0.89], [-2.518, 1.259, 0.89], [-2.518, 3.777, 0.89], [-5.036, 6.294, 0.89], [0.0, 1.259, 0.89], [0.0, 3.777, 0.89], [-1.259, 3.777, 1.78], [-3.777, 1.259, 1.78], [1.259, 3.777, 1.78], [-1.259, 1.259, 1.78], [-3.777, 3.777, 1.78], [-3.777, 6.294, 1.78], [-6.294, 3.777, 1.78], [-1.259, 5.036, 2.67], [-3.777, 2.518, 2.67], [1.259, 5.036, 2.67], [-1.259, 2.518, 2.67], [-3.777, 5.036, 2.67], [-6.294, 2.518, 2.67], [1.259, 2.518, 2.67], [0.0, 2.518, 3.561], [0.0, 5.036, 3.561], [-5.036, 5.036, 3.561], [0.0, 0.0, 3.561], [-2.518, 2.518, 3.561], [-2.518, 5.036, 3.561], [-5.036, 2.518, 3.561], [-5.044, 3.778, 4.43], [-2.509, 6.291, 4.431], [-2.515, 3.763, 4.444], [-5.036, 6.31, 4.447], [-0.005, 1.275, 4.463], [-2.512, 1.243, 4.466], [-0.004, 3.775, 4.476], [-3.766, 6.32, 5.289], [-3.785, 3.753, 5.288], [-6.288, 3.817, 5.328], [-1.265, 6.25, 5.334], [-1.275, 3.753, 5.376], [-1.257, 1.264, 5.392], [1.269, 3.794, 5.377], [-3.779, 5.036, 6.106], [-6.273, 2.597, 6.177], [-3.796, 2.444, 6.176], [-1.294, 4.998, 6.28], [-6.261, 5.065, 6.272], [-1.279, 2.519, 6.303], [1.278, 5.038, 6.293], [-5.034, 2.519, 7.046], [-4.91, 5.055, 7.075], [-2.651, 5.017, 7.077], [-7.449, 2.582, 7.144], [-2.626, 2.458, 7.15], [-0.029, 5.023, 7.214], [0.037, 2.55, 7.216], [-2.941, 6.306, 7.877], [-4.624, 3.773, 7.88], [-4.571, 6.304, 7.908], [-2.991, 3.773, 7.91], [0.174, 1.269, 7.999], [-2.685, 1.258, 8.012], [0.005, 3.789, 8.025], [-1.23, 1.273, 9.776], [-1.698, 6.278, 9.974], [-5.811, 3.815, 10.044], [0.063, 3.754, 10.262], [-2.866, 3.717, 10.802], [-4.558, 6.307, 10.879], [0.609, 5.417, 12.681], [-0.61, 2.85, 13.36], [-6.528, 2.87, 13.447], [-3.571, 2.809, 13.693], [-2.282, 5.347, 13.521], [-5.268, 5.37, 13.8], [-3.932, 6.312, 16.494], [-5.183, 3.779, 16.686], [-0.555, 1.253, 16.398], [-0.98, 6.284, 16.487], [0.672, 3.797, 16.334], [-2.254, 3.773, 16.388], [-2.309, 5.418, 19.348], [-3.554, 2.895, 19.453], [-6.478, 2.867, 19.548], [0.644, 5.39, 19.347], [-5.248, 5.411, 19.525], [-0.622, 2.89, 19.194]]}, "structure_relaxed_in_r2scan": {"lattice_angstrom": [[2.518, 5.035, 0.0], [-7.553, 2.518, 0.0], [-4.625, -1.013, 38.125]], "species": ["Cd", "Cd", "Cd", "Cd", "Cd", "Cd", "Cd", "Cd", "Cd", "Cd", "Cd", "Cd", "N", "N", "N", "N", "N", "N", "N", "C", "C", "C", "C", "C", "C", "C", "C", "C", "C", "C", "C", "C", "C", "C", "C", "C", "C", "C", "C", "C", "C", "C", "C", "C", "C", "C", "C", "C", "C", "C", "C", "C", "C", "C", "C", "C", "C", "C", "C", "C", "C", "C", "C", "C", "C", "C", "C", "C", "C", "C", "C", "C", "C", "C", "C", "C", "C", "C", "C", "C", "C", "C", "C", "C", "C", "C", "C", "C", "C", "C", "C", "C", "C", "C", "C", "C", "C", "C", "C", "C", "C", "C", "C", "C", "C", "C", "C", "C", "C", "C", "C", "C", "C", "C", "C", "C", "C", "C", "C", "C", "C", "C", "C", "C", "C", "C", "C", "C", "C", "C", "C", "C", "C", "C", "C", "C", "C", "C", "C", "C", "C", "C", "C", "C", "C", "N", "N", "N", "N", "N", "N", "N", "Cd", "Cd", "Cd", "Cd", "Cd", "Cd", "Cd", "Cd", "Cd", "Cd", "Cd", "Cd", "Cd", "Cd", "Cd", "Cd", "Cd", "Cd", "Cd", "Cd", "Cd", "Cd", "Cd", "Cd"], "cartesian_positions_angstrom": [[-3.57, 4.793, -14.76], [0.977, 2.287, -14.66], [2.28, 4.81, -14.562], [-4.79, 2.269, -14.562], [-0.665, 4.787, -14.55], [-1.904, 2.222, -13.598], [-4.215, 3.772, -11.475], [1.609, 3.773, -11.404], [-1.296, 3.788, -11.132], [-2.991, 6.277, -11.045], [0.404, 1.247, -10.999], [-2.557, 1.256, -10.722], [-1.261, 3.777, -8.898], [-1.423, 6.291, -8.881], [-1.109, 1.266, -8.896], [-4.188, 3.766, -8.816], [1.629, 3.789, -8.809], [-4.078, 6.294, -8.787], [-5.927, 3.774, -8.779], [-1.29, 5.022, -8.094], [-1.228, 2.53, -8.096], [-3.865, 2.463, -8.034], [1.34, 5.091, -8.042], [-3.875, 5.02, -7.983], [-6.186, 5.057, -7.981], [-6.286, 2.512, -7.966], [-2.53, 2.515, -7.181], [0.009, 5.04, -7.18], [-2.544, 5.009, -7.153], [0.03, 2.541, -7.158], [-5.053, 2.46, -7.069], [0.021, 0.056, -7.08], [-5.03, 5.041, -7.018], [-2.517, 1.259, -6.275], [-2.531, 3.76, -6.265], [0.015, 3.792, -6.266], [-2.53, 6.26, -6.218], [0.013, 1.292, -6.224], [-5.027, 6.317, -6.188], [-5.041, 3.757, -6.187], [-1.258, 3.777, -5.368], [-1.255, 6.278, -5.354], [-1.262, 1.276, -5.354], [-3.772, 3.76, -5.333], [1.257, 3.794, -5.334], [-3.775, 6.289, -5.315], [-6.295, 3.782, -5.317], [-1.261, 2.524, -4.462], [-1.255, 5.031, -4.462], [-3.773, 2.507, -4.452], [1.254, 5.046, -4.453], [-3.776, 5.028, -4.442], [1.257, 2.525, -4.443], [-6.294, 2.517, -4.437], [0.0, 0.0, -3.561], [0.0, 2.518, -3.561], [-5.036, 2.518, -3.561], [-5.036, 5.036, -3.561], [0.0, 5.036, -3.561], [-2.518, 2.518, -3.561], [-2.518, 5.036, -3.561], [0.0, 1.259, -2.67], [0.0, 3.777, -2.67], [-5.036, 3.777, -2.67], [-5.036, 6.294, -2.67], [-2.518, 1.259, -2.67], [-2.518, 3.777, -2.67], [-2.518, 6.294, -2.67], [-3.777, 6.294, -1.78], [-6.294, 3.777, -1.78], [-3.777, 1.259, -1.78], [-3.777, 3.777, -1.78], [1.259, 3.777, -1.78], [-1.259, 1.259, -1.78], [-1.259, 3.777, -1.78], [-6.294, 2.518, -0.89], [1.259, 2.518, -0.89], [-3.777, 2.518, -0.89], [-3.777, 5.036, -0.89], [1.259, 5.036, -0.89], [-1.259, 2.518, -0.89], [-1.259, 5.036, -0.89], [-2.518, 5.036, 0.0], [-5.036, 2.518, 0.0], [0.0, 5.036, 0.0], [-2.518, 2.518, 0.0], [-5.036, 5.036, 0.0], [0.0, 0.0, 0.0], [0.0, 2.518, 0.0], [-2.518, 6.294, 0.89], [-5.036, 3.777, 0.89], [-2.518, 1.259, 0.89], [-2.518, 3.777, 0.89], [-5.036, 6.294, 0.89], [0.0, 1.259, 0.89], [0.0, 3.777, 0.89], [-1.259, 3.777, 1.78], [-3.777, 1.259, 1.78], [1.259, 3.777, 1.78], [-1.259, 1.259, 1.78], [-3.777, 3.777, 1.78], [-3.777, 6.294, 1.78], [-6.294, 3.777, 1.78], [-1.259, 5.036, 2.67], [-3.777, 2.518, 2.67], [1.259, 5.036, 2.67], [-1.259, 2.518, 2.67], [-3.777, 5.036, 2.67], [-6.294, 2.518, 2.67], [1.259, 2.518, 2.67], [0.0, 2.518, 3.561], [0.0, 5.036, 3.561], [-5.036, 5.036, 3.561], [0.0, 0.0, 3.561], [-2.518, 2.518, 3.561], [-2.518, 5.036, 3.561], [-5.036, 2.518, 3.561], [-5.037, 3.778, 4.434], [-2.52, 6.289, 4.439], [-2.514, 3.764, 4.448], [-5.038, 6.301, 4.441], [-0.004, 1.27, 4.452], [-2.517, 1.253, 4.461], [-0.0, 3.781, 4.461], [-3.779, 6.291, 5.311], [-3.782, 3.75, 5.319], [-6.289, 3.803, 5.324], [-1.269, 6.28, 5.347], [-1.263, 3.773, 5.368], [-1.256, 1.262, 5.37], [1.267, 3.798, 5.355], [-3.782, 5.001, 6.166], [-6.286, 2.55, 6.163], [-3.793, 2.485, 6.228], [-1.276, 5.033, 6.26], [-6.272, 5.072, 6.234], [-1.264, 2.517, 6.263], [1.272, 5.042, 6.271], [-5.083, 2.54, 7.102], [-4.976, 5.015, 7.114], [-2.592, 4.988, 7.117], [-7.472, 2.558, 7.121], [-2.553, 2.505, 7.176], [-0.013, 5.031, 7.196], [0.031, 2.536, 7.172], [-2.891, 6.289, 7.906], [-5.01, 3.777, 7.923], [-4.641, 6.296, 7.932], [-2.66, 3.771, 7.941], [0.166, 1.263, 7.937], [-2.588, 1.263, 8.009], [0.012, 3.773, 7.986], [-1.105, 1.254, 9.886], [-1.562, 6.319, 10.051], [-5.702, 3.789, 10.324], [0.134, 3.76, 10.248], [-2.775, 3.795, 10.357], [-4.495, 6.299, 10.56], [0.608, 5.376, 12.738], [-0.643, 2.822, 13.699], [-6.573, 2.836, 13.643], [-3.586, 2.819, 13.569], [-2.284, 5.337, 13.71], [-5.285, 5.355, 13.903], [-3.99, 6.254, 17.001], [-5.237, 3.725, 17.114], [-0.629, 1.218, 17.229], [-1.044, 6.234, 17.149], [0.637, 3.734, 16.622], [-2.31, 3.708, 16.654], [-2.295, 5.401, 20.132], [-3.554, 2.89, 20.542], [-6.496, 2.874, 20.528], [0.647, 5.391, 20.134], [-5.226, 5.388, 19.989], [-0.618, 2.882, 20.185]]}}], "run_times": ["structure search with the learned potential PET-MAD, 3 runs (174 to 211 atoms): 1,575 to 1,736 s each on 16 vCPUs (AMD EPYC).", "r²SCAN relaxation in our DFT code, 3 runs (174 to 211 atoms): 469 to 897 s each on 16 vCPUs (Intel Xeon).", "r²SCAN single point in our DFT code, 3 runs (174 to 211 atoms): 624 to 1,378 s each on 16 vCPUs (Intel Xeon)."]}